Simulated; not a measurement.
{"formula": "Sc5Ge3", "space_group": "P6_3/mcm", "property": "a calculation that gave no result", "of": {"calculation": "a core-hole calculation", "settings": {"element": "Ge", "functional": "hse06"}}, "method": {"name": "a core-hole calculation in HSE06, for the crystal as relaxed in r²SCAN", "program": "dft"}, "structure": {"cell": {"a": 7.936, "c": 5.902}, "sites": [["Sc", "4d", "1/3", "2/3", 0], ["Sc", "6g", 0.2412, 0, 0.25], ["Ge", "6g", 0.607, 0, 0.25]], "relaxed_in": "r²SCAN", "starting_structure": "a calculated one from the Materials Project"}, "ground_state": {"method": "r²SCAN", "program": "dft", "energy_above_hull_meV_per_atom": 0, "magnetic_order": "none"}, "notes_on_the_results": {"notes": ["The DFT code gave no binding energy, since with the hole the supercell's moments or occupations changed by more than it allows for a hole."]}, "run_times": {"this_calculation": ["HSE06 single point (16 atoms, 96 k-points): 6.5 min on 16 vCPUs (AMD EPYC).", "HSE06 ΔSCF core-level binding energy from a ground state and a spin-polarised core-hole run, with its final state rejected (64 atoms, 24 k-points): 3.9 h on 32 vCPUs (Intel Xeon).", "Together these used 126 vCPU-hours."]}}